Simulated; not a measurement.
{"formula": "LiAlSi", "space_group": "F-43m", "property": "piezoelectric response", "method": {"name": "r²SCAN, from the Berry phases and stresses of strained cells, the Born charges and the vibrations at Γ, at 0 K", "program": "dft", "known_error": "In our tests of r²SCAN on three crystals like wurtzite, d₃₃ was 2 to 20% from the measured one, and a soft crystal's coefficients, or those whose electrons' and atoms' parts largely cancel, can be much further off."}, "notes": ["The coefficients are the independent ones of one domain, in Voigt's notation, with x along a and y in the plane of a and b. e is for a held strain, and d for a free crystal. Both change sign in the inverted crystal."], "caution": "Some of these results are doubtful; see the notes after them.", "structure": {"cell": {"a": 5.918}, "sites": [["Li", "4a", 0, 0, 0], ["Al", "4b", 0.5, 0.5, 0.5], ["Si", "4c", 0.25, 0.25, 0.25]], "relaxed_in": "r²SCAN", "starting_structure": "a measured one from the Crystallography Open Database"}, "values": {"largest_longitudinal_e_C_per_m2": 0.55, "largest_longitudinal_d_pC_per_N": 4.2, "largest_shear_d_pC_per_N": 7.3, "size_of_hydrostatic_d_pC_per_N": 0.0, "largest_longitudinal_g_mV_m_per_N": 27.8, "largest_thickness_coupling_k2_percent": 1.3, "largest_shear_thickness_coupling_k2_percent": 2.3, "largest_clamped_film_e31f_C_per_m2": 0.48, "largest_harvesting_figure_GPa": 1.6, "e_C_per_m2": {"e14": 0.48}, "d_pC_per_N": {"d14": 7.3}, "elastic_constants_GPa": {"C11": 141, "C12": 30.9, "C44": 65.9}}, "ground_state": {"method": "r²SCAN", "program": "dft", "energy_above_hull_meV_per_atom": 0, "magnetic_order": "none"}, "notes_on_the_results": {"notes": ["The longitudinal e is largest in size along [111], at +0.55 C/m². Of that, +0.40 comes from the electrons with the atoms held, and +0.15 from the atoms' shifts, to which the vibration at 355 cm⁻¹ (74% Li and 25% Al, by kinetic energy) gives +0.10.", "A plate's most nearly longitudinal thickness vibration has a coupling k² of up to 1.3%, with the plate's normal along [111]. Along it, the static permittivity with the cell held is 16.6, and the stiffness against stretching is 155 GPa. A shear thickness vibration's k² is up to 2.3%, with the normal along [110]. Its motion is along (x, y, z) = (0.00, 0.00, 1.00), with an e of 0.48 C/m² in size and a stiffness at zero field of 65.9 GPa. The static permittivity along that normal is 16.6.", "In a film that its substrate holds in the plane, the transverse coefficient e₃₁,f, which is the charge on its faces for a stretch in the plane, is up to 0.48 C/m² in size, with the film's normal along [001]. With that normal, e₃₁,f is −0.48 C/m² for a stretch along (x, y, z) = (0.71, −0.71, 0.00), against +0.48 for one across that. Of the −0.48, −0.34 comes from the electrons with the atoms held, and −0.14 from the atoms' shifts, to which the vibration at 355 cm⁻¹ (74% Li and 25% Al, by kinetic energy) gives −0.08. The harvesting figure e₃₁,f²/ε is up to 1.6 GPa, with the normal along [001], where the film's relative permittivity is 16.6.", "In size, the largest longitudinal d is 4.2 pC/N, along [111]. The largest voltage coefficient g of a plate with electrodes on its faces, which is d over the free crystal's permittivity, both along its normal, is 27.8 mV m/N, along [111]. The largest shear coefficient of any cut is 7.3 pC/N in size, with the field along [001], and the shear in the plane normal to the field. The crystal isn't polar, so an equal pressure on all sides gives no polarisation.", "A run warned that its k-mesh is coarse for the Berry phase, since the states at two neighbouring points overlap by only 0.76. So e and the figures that follow from it may be off, by an amount that we haven't tested.", "The remaining notes are on the crystal's structure and ground state.", "In r²SCAN, a gap as narrow as this crystal's is often half the real one, or less."]}, "run_times": {"this_property": ["r²SCAN DFPT Γ-point phonons, permittivity and Born charges with their ground state (3 atoms, 7×7×7 k-mesh, 12×12×12 k-mesh for the density and further k-points of its own for the field's response): 17 s on 4 vCPUs (AMD EPYC).", "r²SCAN single point with Berry-phase polarisation, 3 runs (3 atoms, 8×8×8 k-mesh): 4 to 7 s each on 4 vCPUs (AMD EPYC), summing to 18 s.", "Together these used 2.3 vCPU-minutes."]}}